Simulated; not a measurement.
{"formula": "Ca2ScSbO6", "space_group": "P2_1/c", "property": "point defect", "of": {"defect": "La on Ca's site"}, "method": {"name": "r²SCAN supercell at one k-point, searched from several starting structures in PBEsol, corrected for its size, and set against HSE06's band edges", "program": "VASP 6.6.1, with our DFT code for the band edges and the permittivity, and pydefect 0.10.1 for the correction", "known_error": "Twenty donors' levels were 0.15 eV from measured ones on average, but the seven deeper than 0.1 eV were 0.4 off and the worst 1.4; formation energies were 0.5 eV off for Schottky and Frenkel pairs, nearly all in halides, and a like calculation of neutral oxygen vacancies was 0.8 eV off."}, "notes": ["Charges from +1 to −1 were calculated, in a supercell of 80 atoms whose images lie 11.0 Å apart. There, at one mean-value k-point, away from Γ, VASP relaxed eleven defect structures with PBEsol, and then, with r²SCAN, the best at each charge that the defect held. A relaxation stops, often at its first step in the second functional, once it is predicted to gain under 4 meV more in the first or 8 meV in the second, and that gain is counted. One that runs out of steps may have up to 50 meV left. The size correction (after Kumagai and Oba) uses a static permittivity of 16 to 21 by axis.", "Where La has a partly filled d or f shell, its levels are less sure, since r²SCAN misplaces such a shell.", "The remaining notes are on the crystal's structure and ground state.", "The gap in r²SCAN is typically 20 to 30% too narrow, by our tests."], "caution": "Some of these results are doubtful; see the notes after them.", "values": {"host_band_gap_eV": 5.78, "stable_charges": null, "transition_levels": [{"charges": "+1/0", "above_valence_band_eV": null, "below_conduction_band_eV": null}, {"charges": "0/-1", "above_valence_band_eV": null, "below_conduction_band_eV": null}], "formation_energy_with_fermi_level_at_valence_band_top_eV": {"+1": -3.17, "0": null, "-1": 6.72}, "formation_energy_with_fermi_level_in_mid_gap_eV": -0.28, "growth_for_these_energies": {"favours_the_defect": "most", "chemical_potentials_from_elements_at_0_K_eV": {"La": -5.6, "Ca": -4.18}, "in_equilibrium_with": ["elemental Sb", "solid LaScO₃ from the Materials Project", "solid Ca₂La₃Sb₃O₁₄ (structure by analogy)", "solid La₂ScSbO₇ (structure by analogy)"]}, "unpaired_electrons": {"+1": 0, "0": 1, "-1": 0}}, "structure": {"cell": {"a": 5.49, "b": 5.643, "c": 9.582, "beta": 124.96}, "sites": [["Ca", "4e", 0.2624, 0.05, 0.7497], ["Sc", "2a", 0, 0, 0], ["Sb", "2d", 0.5, 0, 0.5], ["O", "4e", 0.1615, 0.0329, 0.2574], ["O", "4e", 0.2583, 0.6974, 0.049], ["O", "4e", 0.3582, 0.211, 0.0519]], "relaxed_in": "r²SCAN", "starting_structure": "a calculated one from the Materials Project"}, "ground_state": {"method": "r²SCAN", "program": "our DFT code", "energy_above_hull_meV_per_atom": 0, "magnetic_order": "none"}, "notes_on_the_results": {"notes": ["Aligned by the mean electrostatic potential, HSE06's valence-band top lies 0.78 eV below r²SCAN's, and its conduction-band bottom 0.46 eV above r²SCAN's, whose gap is 4.54 eV with the supercell's settings. These values leave out spin–orbit coupling, which hardly changes the ground state's gap. Unless it is said below, a deep level stays put while those edges move, so its depth changes by that edge's shift.", "At a charge of +1, it has 8 O at 2.38 to 2.75 Å, where Ca had 8 O at 2.34 to 2.78 Å. At a charge of −1, it has 8 O at 2.37 to 2.84 Å, where Ca had 8 O at 2.34 to 2.78 Å. At a charge of 0 the defect has the localised electron. 31% of its orbital is on one Sb, with 49% in all on six O nearby. The Sb's 6 bonds to O, of 1.97 to 2.00 Å, lengthen by between 0.09 and 0.13 Å.", "The following capture's numbers are only for information, and aren't settled, since the energy of one of its two charges isn't. At a charge of 0 the defect can capture a hole from the valence-band top, which frees 4.92 eV. The atoms then move, by 1.4 amu^½ Å in mass-weighted distance, and give 1.30 eV to phonons, so the emission peaks at 3.62 eV. Of that relaxation, 0.35 eV is the correction for the cell's size, mostly for the ions' polarisation beyond it. The motion and its forces are only those within the cell. By the forces that set off that motion, the phonons' mean energy is 79 meV, and so the Huang–Rhys factor is 17. That makes the band 0.76 eV wide at half its height in the cold, and 0.79 eV at 300 K. The two states' parabolas cross 2.5 eV up, which is the classical barrier to capture without light. Any error in HSE06's gap passes into these energies.", "At a charge of 0 the electron is loosely trapped. In our tests such ones came out up to 1.1 eV deeper than in HSE06, so that charge's energy and levels aren't settled.", "These numbers aren't settled, and are only for information. The charges that came out stable are +1, 0 and −1. With the Fermi level at the valence-band top, the formation energy came out at 1.75 eV at a charge of 0. A localised carrier's energy is from an orbital of the distorted cell without it, and moves with its band edge from r²SCAN to HSE06. Counted from the valence-band top, the runs put the level (+1/0) at 4.92 eV and the level (0/−1) at 4.97 eV.", "O₂ is taken as no richer than at 1000 K and 1 bar, and all else is at 0 K. With the Fermi level less than 3.17 eV above the valence-band top its energy is below zero, so it would form until it had pushed the Fermi level back.", "Only the nearest neighbours are listed, so longer bonds may be left out. HSE06 often makes so wide a gap too narrow, by a few tenths of an eV or, in the widest, by over 2 eV, so levels may lie further from one edge or both than is given, and one just inside the true gap may be missed. The edges' error also passes into the formation energies of charged states, and of those with a shallow or localised carrier."]}, "run_times": {"this_property": ["Our DFT code, r²SCAN single point (20 atoms, 36 k-points): 13 s on 4 vCPUs (AMD EPYC).", "Our DFT code, HSE06 single point with band energies (20 atoms, 24 k-points, bands at 1 k-point): 56 s on 16 vCPUs (AMD EPYC).", "Our DFT code, r²SCAN single point with band energies (20 atoms, 72 k-points, bands at 4 k-points): 20 s on 4 vCPUs (AMD EPYC).", "Our DFT code, r²SCAN DFPT Γ-point phonons, permittivity and Born charges with their ground state (20 atoms, 36 k-points, further k-points of its own for the field's response): 42 s on 16 vCPUs (AMD EPYC).", "pydefect, finite-size charge corrections, 16 runs: 2 to 3 s each on 4 vCPUs, summing to 34 s.", "Its runs, timed or not, include those on the perfect crystal, and any on an element, but not those behind its hull of competing phases."]}}